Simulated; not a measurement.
{"formula": "C18H17BrO2S", "space_group": "P-1", "property": "electric field gradients and quadrupole couplings", "method": {"name": "r²SCAN+rVV10", "program": "dft", "known_error": "In our tests on 74 crystals, 83 quadrupole couplings of various elements lay typically 10% from the measured ones, and within 25% four times in five, though small ones can be far off."}, "notes": ["The gradients are for atoms at rest. Vzz is the tensor's principal value of largest size. A coupling is the size of eQVzz/h, for the isotope's tabulated quadrupole moment Q (Stone, IAEA, INDC(NDS)-0833, 2021). A site's number counts its element's sites in the structure's order.", "Our tests had no ²H. Where water or a CH₃, NH₃ or NH₄ group turns, a measured coupling is an average, and can be far smaller.", "The remaining notes are on the crystal's structure and ground state.", "In a crystal of molecules, the gap in r²SCAN+rVV10 was typically 35 to 45% narrower than by G₀W₀ in our tests."], "caution": "Some of these results are doubtful; see the notes after them.", "structure": {"cell": {"a": 6.063, "b": 10.932, "c": 12.661, "alpha": 69.9, "beta": 78.35, "gamma": 77.59}, "sites": [["C", "2i", 0.0037, 0.0741, 0.0985], ["C", "2i", 0.0127, 0.7621, 0.3923], ["C", "2i", 0.0316, 0.5953, 0.3102], ["C", "2i", 0.0736, 0.5793, 0.7135], ["C", "2i", 0.0843, 0.2778, 0.9552], ["C", "2i", 0.0831, 0.5052, 0.244], ["C", "2i", 0.1137, 0.6902, 0.7439], ["C", "2i", 0.1305, 0.6982, 0.3142], ["C", "2i", 0.1485, 0.6751, 0.0354], ["C", "2i", 0.1585, 0.15, 0.0215], ["C", "2i", 0.1607, 0.442, 0.613], ["C", "2i", 0.1883, 0.2708, 0.5342], ["C", "2i", 0.2288, 0.8763, 0.8888], ["C", "2i", 0.2741, 0.3787, 0.5358], ["C", "2i", 0.3046, 0.7503, 0.9585], ["C", "2i", 0.313, 0.194, 0.4564], ["C", "2i", 0.3515, 0.7311, 0.2429], ["C", "2i", 0.3901, 0.9564, 0.7993], ["H", "2i", 0.0241, 0.2852, 0.1932], ["H", "2i", 0.0625, 0.9752, 0.1509], ["H", "2i", 0.1268, 0.7768, 0.6684], ["H", "2i", 0.2054, 0.3388, 0.8978], ["H", "2i", 0.2037, 0.1882, 0.4001], ["H", "2i", 0.2729, 0.6631, 0.7803], ["H", "2i", 0.339, 0.1102, 0.0131], ["H", "2i", 0.3262, 0.8183, 0.1685], ["H", "2i", 0.3498, 0.9717, 0.7147], ["H", "2i", 0.3747, 0.0924, 0.5051], ["H", "2i", 0.3752, 0.0545, 0.8071], ["H", "2i", 0.4253, 0.4094, 0.4789], ["H", "2i", 0.441, 0.6496, 0.212], ["H", "2i", 0.4596, 0.752, 0.2918], ["H", "2i", 0.4589, 0.2391, 0.4047], ["H", "2i", 0.4845, 0.7093, 0.9528], ["H", "2i", 0.4331, 0.0915, 0.1972], ["O", "2i", 0.2225, 0.5488, 0.6265], ["O", "2i", 0.5014, 0.5065, 0.1214], ["S", "2i", 0.2569, 0.5083, 0.1141], ["Br", "2i", 0.1345, 0.9045, 0.4023]], "relaxed_in": "r²SCAN+rVV10", "starting_structure": "a measured one from the Crystallography Open Database"}, "values": {"sites": {"C1": {"Vzz_1e21_V_per_m2": 2.82, "asymmetry": 0.14}, "C2": {"Vzz_1e21_V_per_m2": 3.5, "asymmetry": 0.7}, "C3": {"Vzz_1e21_V_per_m2": 1.55, "asymmetry": 0.79}, "C4": {"Vzz_1e21_V_per_m2": -3.9, "asymmetry": 0.23}, "C5": {"Vzz_1e21_V_per_m2": 2.74, "asymmetry": 0.18}, "C6": {"Vzz_1e21_V_per_m2": 1.11, "asymmetry": 0.5}, "C7": {"Vzz_1e21_V_per_m2": 1.31, "asymmetry": 0.37}, "C8": {"Vzz_1e21_V_per_m2": 2.18, "asymmetry": 0.1}, "C9": {"Vzz_1e21_V_per_m2": -2.38, "asymmetry": 0.53}, "C10": {"Vzz_1e21_V_per_m2": 2.82, "asymmetry": 0.2}, "C11": {"Vzz_1e21_V_per_m2": -3.53, "asymmetry": 0.73}, "C12": {"Vzz_1e21_V_per_m2": 2.21, "asymmetry": 0.26}, "C13": {"Vzz_1e21_V_per_m2": 2.93, "asymmetry": 0.28}, "C14": {"Vzz_1e21_V_per_m2": 1.97, "asymmetry": 0.1}, "C15": {"Vzz_1e21_V_per_m2": 2.66, "asymmetry": 0.12}, "C16": {"Vzz_1e21_V_per_m2": 0.87, "asymmetry": 0.5}, "C17": {"Vzz_1e21_V_per_m2": 1.16, "asymmetry": 0.88}, "C18": {"Vzz_1e21_V_per_m2": 0.65, "asymmetry": 0.46}, "H1": {"Vzz_1e21_V_per_m2": 2.8, "asymmetry": 0.04, "isotope": "2H", "quadrupole_coupling_size_MHz": 0.194, "highest_NQR_line_MHz": 0.147}, "H2": {"Vzz_1e21_V_per_m2": 2.9, "asymmetry": 0.07, "isotope": "2H", "quadrupole_coupling_size_MHz": 0.201, "highest_NQR_line_MHz": 0.154}, "H3": {"Vzz_1e21_V_per_m2": 2.74, "asymmetry": 0.03, "isotope": "2H", "quadrupole_coupling_size_MHz": 0.19, "highest_NQR_line_MHz": 0.143}, "H4": {"Vzz_1e21_V_per_m2": 2.82, "asymmetry": 0.08, "isotope": "2H", "quadrupole_coupling_size_MHz": 0.195, "highest_NQR_line_MHz": 0.15}, "H5": {"Vzz_1e21_V_per_m2": 2.82, "asymmetry": 0.03, "isotope": "2H", "quadrupole_coupling_size_MHz": 0.195, "highest_NQR_line_MHz": 0.148}, "H6": {"Vzz_1e21_V_per_m2": 2.64, "asymmetry": 0.02, "isotope": "2H", "quadrupole_coupling_size_MHz": 0.183, "highest_NQR_line_MHz": 0.138}, "H7": {"Vzz_1e21_V_per_m2": 2.89, "asymmetry": 0.06, "isotope": "2H", "quadrupole_coupling_size_MHz": 0.199, "highest_NQR_line_MHz": 0.152}, "H8": {"Vzz_1e21_V_per_m2": 2.8, "asymmetry": 0.04, "isotope": "2H", "quadrupole_coupling_size_MHz": 0.193, "highest_NQR_line_MHz": 0.147}, "H9": {"Vzz_1e21_V_per_m2": 2.78, "asymmetry": 0.03, "isotope": "2H", "quadrupole_coupling_size_MHz": 0.192, "highest_NQR_line_MHz": 0.146}, "H10": {"Vzz_1e21_V_per_m2": 2.79, "asymmetry": 0.04, "isotope": "2H", "quadrupole_coupling_size_MHz": 0.193, "highest_NQR_line_MHz": 0.146}, "H11": {"Vzz_1e21_V_per_m2": 2.79, "asymmetry": 0.03, "isotope": "2H", "quadrupole_coupling_size_MHz": 0.193, "highest_NQR_line_MHz": 0.146}, "H12": {"Vzz_1e21_V_per_m2": 2.84, "asymmetry": 0.09, "isotope": "2H", "quadrupole_coupling_size_MHz": 0.196, "highest_NQR_line_MHz": 0.151}, "H13": {"Vzz_1e21_V_per_m2": 2.63, "asymmetry": 0.06, "isotope": "2H", "quadrupole_coupling_size_MHz": 0.182, "highest_NQR_line_MHz": 0.139}, "H14": {"Vzz_1e21_V_per_m2": 2.78, "asymmetry": 0.04, "isotope": "2H", "quadrupole_coupling_size_MHz": 0.192, "highest_NQR_line_MHz": 0.146}, "H15": {"Vzz_1e21_V_per_m2": 2.82, "asymmetry": 0.05, "isotope": "2H", "quadrupole_coupling_size_MHz": 0.195, "highest_NQR_line_MHz": 0.149}, "H16": {"Vzz_1e21_V_per_m2": 2.83, "asymmetry": 0.06, "isotope": "2H", "quadrupole_coupling_size_MHz": 0.196, "highest_NQR_line_MHz": 0.15}, "H17": {"Vzz_1e21_V_per_m2": 2.81, "asymmetry": 0.03, "isotope": "2H", "quadrupole_coupling_size_MHz": 0.194, "highest_NQR_line_MHz": 0.147}, "O1": {"Vzz_1e21_V_per_m2": 14.1, "asymmetry": 0.33, "isotope": "17O", "quadrupole_coupling_size_MHz": 8.75, "highest_NQR_line_MHz": 2.57}, "O2": {"Vzz_1e21_V_per_m2": 16.4, "asymmetry": 0.28, "isotope": "17O", "quadrupole_coupling_size_MHz": 10.1, "highest_NQR_line_MHz": 3.0}, "S": {"Vzz_1e21_V_per_m2": -19.6, "asymmetry": 0.15, "isotope": "33S", "quadrupole_coupling_size_MHz": 32.9, "highest_NQR_line_MHz": 16.5}, "Br": {"Vzz_1e21_V_per_m2": 72.0, "asymmetry": 0.17, "Vzz_axis": "towards a neighbouring C", "isotope": "79Br", "quadrupole_coupling_size_MHz": 538, "highest_NQR_line_MHz": 270}}}, "ground_state": {"method": "r²SCAN+rVV10", "program": "dft", "energy_above_hull_meV_per_atom": 193, "magnetic_order": "none"}, "notes_on_the_results": {"notes": ["By Löwdin's projections, Br's p orbital along the axis of Vzz holds 1.23 electrons, and the two across it 1.94 each on average. These counts move charge from anions to cations, so they compare only between sites with like neighbours, and to about 0.03 electron. In our tests such counts followed large changes of a gradient, but not always those of about 10%.", "Where the asymmetry is near 1, Vzz's sign and axis say little."]}, "run_times": {"this_property": ["r²SCAN+rVV10 single point with electric field gradients (78 atoms, 64 k-points): 48 s on 16 vCPUs (Intel Xeon).", "r²SCAN+rVV10 single point (78 atoms, 64 k-points): 89 s on 16 vCPUs (Intel Xeon).", "Together these used 37 vCPU-minutes."]}}